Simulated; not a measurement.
{"material": "amorphous SiO₂/largely crystalline HfO₂ with an oxide layer of 50% Be and 50% Mg, at 10.9×10¹⁴ cations/cm²", "family": "thinner and thicker dipole layers between amorphous silica and largely crystalline hafnia", "design": {"dopant": "Be", "codopant": "Mg", "share": 50, "cations": 12}, "added_cations_1e14_per_cm2": {"Be": 5.44, "Mg": 5.44}, "method": "Learned potentials made this structure. NEP89 quenched the two films, and PET-MAD relaxed them, and then, with every mass set to 25 u, melted the middle of the stack at 5000 K, held it at 3200 K for 4.5 ps, cooled it to 1400 K in 9 ps and then to 100 K, and relaxed it. r²SCAN at 500 eV (PAW, Γ point, dipole correction) then relaxed it for up to 12 steps, towards 0.12 eV/Å. Atoms tagged 0 stayed where the potentials put them, and those tagged 2 moved as one body. The undoped stacks' and crystalline oxides' values were calculated beforehand in the DFT code, with the same PAW files. A threshold shift is the vacuum step of a blank, which is the same stack with a layer of HfO₂, less this stack's. The blank's layer has as many cations as this one. What HSE06 adds to the blank is taken from a blank with eight. No cell was tested for whether bonds still join the silica to the hafnia.", "check_against_measurements": "At this dose the method failed its check. With La, Al and Y, mean shifts from the blank were 0.37 V off, where predicting no shift gives 0.29, though the three came out in the measured order. From the stack with no layer, which wasn't the check's zero, they were 0.20 V off. The measured values were interpolated or scaled from other doses, and the other elements and quantities are unchecked at this one. No measured shift was compared for Be. Measured with Mg alone, in other stacks: −0.2 V (Ritzenthaler et al., ICICDT 2015) and −0.5 V (Sato et al., VLSI Symposium 2008), both at unknown doses.", "limits": "There is no silicon channel, gate metal or fixed charge, and the layer was put at the interface by hand. The potentials have no explicit long-range electrostatics. PET-MAD's energies favour large dipoles more than r²SCAN's do, so it probably exaggerates differences between layers. The slab's free faces can set its gap. The melt's height is fixed by an assumed volume for each oxide, which the added thickness mostly repeats.", "note": "This is one small glass. Its step scatters from glass to glass by 0.6 to 1.2 V, depending on the layer, so only the mean of many is a prediction. A state's shares are as the DFT code divides it among the atoms, and another division would give other shares.", "zero_of_the_shifts": "The blank only adds HfO₂ to HfO₂, which should shift nothing, yet its vacuum step lies 0.41 ± 0.05 V from that of the stack with no layer, for an unknown cause. So the zero of these shifts is unsure by about that much, and those from the blank were mostly more negative than the measured ones. This layer's mean shift is negative from the blank and positive from the stack with no layer, so the calculation doesn't show which way it moves a threshold.", "threshold_shift_of_all_cells_V": {"mean": -0.399, "standard_error": 0.084, "cells": 128, "mean_from_the_stack_with_no_layer": 0.011}, "r2SCAN": {"vacuum_step_hafnia_less_silica_eV": -1.865, "slab_gap_eV": 3.315, "highest_filled_state_shares": {"O": 0.94, "Si": 0.04, "Hf": 0.0, "Be": 0.01, "Mg": 0.01}, "lowest_empty_state_shares": {"O": 0.43, "Si": 0.01, "Hf": 0.55, "Be": 0.0, "Mg": 0.01}, "threshold_shift_V": 0.768, "largest_force_left_eV_per_angstrom": 0.065, "dopants": {"Be": {"effective_coordination_number": 3.22, "oxygen_bond_angstrom": 1.573, "share_of_its_oxygens_on_Si": 0.7, "share_of_its_oxygens_on_Hf": 0.4}, "Mg": {"effective_coordination_number": 4.8, "oxygen_bond_angstrom": 2.062, "share_of_its_oxygens_on_Si": 0.44, "share_of_its_oxygens_on_Hf": 0.67}}, "Si_O_Si_bridges": 38, "oxygens_on_one_Si": 20, "O_O_bonds": 0}, "structure_from_the_learned_potentials": {"cell_angstrom": [10.5, 10.5, 29.0], "elements": "O O Si O Si Si Si O O O O Si O O O O O O O Si O Si O Si O Si Si O O Si O Si O O O O O Si O O Si O Si Si O O Si O O O O Si Si O O O Si O Si O O O O O O O O Si O Si Si O O O O O Hf O O Hf Hf Hf O O Hf O O O O O Hf O O Hf Hf Hf Hf O O O O O Hf O Hf O O O Hf O O O O O O O Hf Hf Hf Hf Hf O Hf Hf O O O O O O Hf O O Hf O O O Hf O O Hf O O O O Be Mg Mg O O Be O Mg Be Mg O O Be O O Be O Mg O O Mg Be O", "tags": "101011100100100101101010100100100100001110111010000001001110011101100010112121111111211222211212121111211221211222221111112121111111211112211111111111111111111111111111", "positions_angstrom": [[3.754, 1.446, 10.103], [4.858, 1.587, 7.711], [4.811, 6.635, 9.607], [4.294, 5.002, 6.79], [1.764, 0.769, 13.128], [3.851, 2.178, 11.566], [2.042, 8.911, 15.214], [9.667, 4.363, 6.194], [8.791, 8.791, 8.337], [3.269, 1.151, 12.648], [9.619, 6.216, 7.857], [8.195, 3.984, 6.815], [0.44, 3.763, 12.741], [8.882, 0.385, 5.243], [7.023, 5.058, 6.459], [0.718, 0.736, 11.951], [2.601, 3.229, 5.978], [2.234, 6.335, 16.93], [7.274, 1.91, 10.194], [2.325, 1.642, 6.079], [7.514, 3.494, 13.322], [7.65, 1.052, 6.089], [1.504, 7.055, 12.171], [9.894, 7.629, 8.594], [6.012, 9.638, 12.294], [5.708, 5.776, 7.047], [1.197, 8.036, 6.318], [9.681, 5.769, 12.004], [0.794, 8.129, 7.915], [0.125, 5.529, 6.764], [5.609, 7.483, 10.739], [8.999, 10.402, 8.343], [2.305, 1.253, 7.682], [5.392, 4.962, 13.08], [0.942, 1.291, 5.336], [7.701, 0.554, 7.641], [5.988, 5.991, 8.634], [3.509, 1.893, 8.589], [6.777, 0.813, 13.981], [4.582, 6.071, 15.519], [6.308, 3.856, 12.277], [0.524, 9.231, 5.466], [9.131, 9.637, 13.332], [5.185, 8.257, 12.111], [1.234, 4.848, 10.441], [8.339, 3.732, 8.412], [5.741, 6.056, 14.302], [3.242, 3.494, 8.598], [4.696, 9.592, 7.155], [5.389, 7.23, 6.385], [7.774, 2.646, 6.036], [4.857, 0.524, 6.454], [4.173, 8.086, 7.062], [9.412, 3.448, 10.663], [3.883, 7.493, 8.556], [3.593, 0.827, 5.47], [10.487, 4.406, 11.336], [3.772, 5.614, 10.308], [10.467, 7.217, 11.73], [1.544, 5.079, 7.424], [6.196, 0.616, 5.555], [8.708, 0.146, 12.17], [6.959, 4.364, 10.873], [10.144, 7.526, 10.189], [0.556, 6.672, 5.697], [9.484, 0.361, 9.771], [3.08, 3.56, 11.445], [10.387, 0.167, 5.823], [2.803, 8.039, 6.202], [2.924, 4.26, 7.193], [7.938, 3.307, 9.956], [10.269, 0.291, 7.433], [7.405, 9.771, 19.274], [8.509, 1.0, 20.873], [6.094, 4.493, 21.933], [0.902, 3.839, 16.643], [1.819, 6.24, 22.91], [5.073, 6.227, 20.48], [10.123, 2.471, 18.92], [1.794, 6.34, 19.206], [7.614, 2.19, 15.022], [5.824, 9.417, 18.152], [6.269, 2.804, 16.207], [8.476, 8.074, 20.963], [9.504, 0.991, 22.688], [7.459, 2.742, 19.08], [3.502, 2.764, 17.303], [6.093, 0.993, 21.941], [8.29, 2.741, 23.035], [3.149, 7.991, 22.872], [6.982, 6.245, 21.315], [9.918, 8.365, 12.724], [3.412, 7.63, 19.001], [1.82, 9.737, 22.914], [4.087, 8.013, 21.048], [6.983, 2.742, 21.316], [1.596, 3.062, 18.431], [8.288, 6.235, 23.03], [7.884, 6.12, 19.333], [0.169, 7.213, 18.575], [2.669, 5.048, 14.101], [0.57, 8.55, 15.829], [9.506, 4.491, 22.675], [1.886, 9.737, 13.79], [0.091, 6.767, 16.583], [3.145, 0.989, 22.861], [0.068, 2.733, 21.972], [3.181, 4.76, 18.997], [6.983, 9.743, 21.318], [8.442, 4.341, 21.006], [2.582, 6.289, 21.069], [8.288, 9.737, 23.041], [0.067, 6.238, 21.975], [0.067, 9.737, 21.983], [6.092, 7.993, 21.942], [0.78, 4.486, 23.748], [4.081, 4.474, 21.036], [3.846, 0.973, 20.945], [8.722, 9.526, 16.195], [8.83, 0.98, 18.756], [5.474, 2.892, 17.98], [0.559, 4.685, 19.319], [9.505, 7.991, 22.684], [9.042, 4.346, 19.085], [3.147, 4.493, 22.86], [2.63, 7.589, 14.499], [5.8, 7.486, 17.649], [2.743, 9.697, 21.124], [1.214, 1.346, 17.193], [2.68, 2.83, 21.077], [4.304, 6.201, 17.652], [5.071, 9.69, 20.245], [0.779, 0.991, 23.757], [3.065, 0.77, 17.382], [2.661, 1.145, 19.273], [9.504, 3.124, 15.085], [9.594, 9.792, 18.073], [1.818, 2.738, 22.908], [0.778, 7.985, 23.755], [9.778, 10.476, 14.593], [1.216, 3.841, 14.509], [8.998, 4.945, 17.173], [6.83, 9.748, 16.538], [5.077, 2.776, 20.205], [8.732, 7.58, 16.819], [2.413, 8.124, 12.92], [7.309, 6.129, 17.09], [6.893, 0.867, 11.739], [7.181, 5.795, 14.967], [3.031, 9.584, 16.279], [9.894, 0.53, 11.175], [5.74, 4.859, 17.858], [2.829, 5.504, 12.132], [6.658, 9.82, 13.716], [10.497, 1.449, 15.716], [5.614, 7.446, 13.486], [5.052, 0.763, 17.957], [2.728, 4.395, 10.11], [8.642, 1.194, 16.648], [5.406, 2.48, 12.038], [9.881, 4.182, 16.182], [3.619, 8.413, 12.096], [8.763, 5.041, 13.839], [7.896, 8.972, 14.182], [10.358, 5.476, 15.015], [8.92, 8.028, 19.027], [3.038, 6.206, 15.087], [1.505, 1.794, 14.405]]}, "structure_after_r2SCAN": {"cell_angstrom": [10.5, 10.5, 29.0], "elements": "O O Si O Si Si Si O O O O Si O O O O O O O Si O Si O Si O Si Si O O Si O Si O O O O O Si O O Si O Si Si O O Si O O O O Si Si O O O Si O Si O O O O O O O O Si O Si Si O O O O O Hf O O Hf Hf Hf O O Hf O O O O O Hf O O Hf Hf Hf Hf O O O O O Hf O Hf O O O Hf O O O O O O O Hf Hf Hf Hf Hf O Hf Hf O O O O O O Hf O O Hf O O O Hf O O Hf O O O O Be Mg Mg O O Be O Mg Be Mg O O Be O O Be O Mg O O Mg Be O", "tags": "101011100100100101101010100100100100001110111010000001001110011101100010112121111111211222211212121111211221211222221111112121111111211112211111111111111111111111111111", "positions_angstrom": [[3.722, 1.398, 10.09], [4.858, 1.587, 7.711], [4.794, 6.605, 9.592], [4.294, 5.002, 6.79], [1.752, 0.681, 13.091], [3.819, 2.128, 11.548], [2.024, 8.795, 15.136], [9.667, 4.363, 6.194], [8.791, 8.791, 8.337], [3.257, 1.092, 12.634], [9.619, 6.216, 7.857], [8.195, 3.984, 6.815], [0.442, 3.667, 12.692], [8.882, 0.385, 5.243], [7.023, 5.058, 6.459], [0.712, 0.669, 11.914], [2.601, 3.229, 5.978], [2.157, 6.192, 16.85], [7.223, 1.882, 10.149], [2.325, 1.642, 6.079], [7.467, 3.432, 13.252], [7.65, 1.052, 6.089], [1.504, 6.966, 12.125], [9.894, 7.629, 8.594], [5.985, 9.573, 12.237], [5.708, 5.776, 7.047], [1.197, 8.036, 6.318], [9.678, 5.694, 11.968], [0.794, 8.129, 7.915], [0.125, 5.529, 6.764], [5.614, 7.408, 10.735], [8.999, 10.402, 8.343], [2.305, 1.253, 7.682], [5.341, 4.912, 13.007], [0.942, 1.291, 5.336], [7.701, 0.554, 7.641], [5.988, 5.991, 8.634], [3.509, 1.893, 8.589], [6.752, 0.727, 13.912], [4.544, 5.966, 15.452], [6.265, 3.803, 12.212], [0.524, 9.231, 5.466], [9.121, 9.555, 13.265], [5.154, 8.199, 12.075], [1.202, 4.765, 10.38], [8.339, 3.732, 8.412], [5.698, 5.986, 14.238], [3.242, 3.494, 8.598], [4.696, 9.592, 7.155], [5.389, 7.23, 6.385], [7.774, 2.646, 6.036], [4.857, 0.524, 6.454], [4.173, 8.086, 7.062], [9.364, 3.379, 10.674], [3.883, 7.493, 8.556], [3.593, 0.827, 5.47], [10.476, 4.326, 11.298], [3.748, 5.58, 10.274], [10.466, 7.138, 11.699], [1.544, 5.079, 7.424], [6.196, 0.616, 5.555], [8.692, 0.075, 12.118], [6.918, 4.332, 10.825], [10.136, 7.5, 10.18], [0.556, 6.672, 5.697], [9.478, 0.394, 9.756], [3.068, 3.518, 11.423], [10.387, 0.167, 5.823], [2.803, 8.039, 6.202], [2.924, 4.26, 7.193], [7.908, 3.272, 9.929], [10.269, 0.291, 7.433], [7.284, 9.647, 19.133], [8.392, 0.85, 20.74], [5.978, 4.342, 21.784], [0.823, 3.677, 16.579], [1.704, 6.089, 22.76], [4.971, 6.073, 20.31], [10.035, 2.318, 18.824], [1.71, 6.176, 19.066], [7.556, 2.122, 14.928], [5.718, 9.301, 17.996], [6.184, 2.702, 16.092], [8.361, 7.94, 20.821], [9.389, 0.84, 22.538], [7.355, 2.589, 18.952], [3.414, 2.658, 17.147], [5.977, 0.842, 21.791], [8.175, 2.59, 22.885], [3.033, 7.84, 22.722], [6.866, 6.094, 21.165], [9.934, 8.284, 12.702], [3.317, 7.491, 18.892], [1.704, 9.586, 22.764], [3.974, 7.866, 20.903], [6.867, 2.591, 21.166], [1.526, 2.886, 18.371], [8.173, 6.084, 22.881], [7.798, 5.971, 19.216], [0.07, 7.047, 18.484], [2.648, 4.938, 14.057], [0.561, 8.439, 15.761], [9.391, 4.34, 22.525], [1.875, 9.639, 13.723], [0.029, 6.67, 16.484], [3.029, 0.838, 22.711], [-0.048, 2.582, 21.822], [3.099, 4.593, 18.888], [6.867, 9.592, 21.169], [8.325, 4.186, 20.864], [2.484, 6.135, 20.935], [8.172, 9.586, 22.891], [-0.049, 6.088, 21.825], [-0.049, 9.586, 21.834], [5.976, 7.842, 21.792], [0.664, 4.335, 23.598], [3.969, 4.323, 20.895], [3.755, 0.813, 20.804], [8.66, 9.419, 16.092], [8.739, 0.84, 18.637], [5.388, 2.758, 17.855], [0.48, 4.523, 19.243], [9.389, 7.84, 22.534], [8.977, 4.19, 18.962], [3.031, 4.342, 22.71], [2.612, 7.479, 14.418], [5.74, 7.353, 17.574], [2.616, 9.549, 20.979], [1.122, 1.17, 17.122], [2.545, 2.68, 20.923], [4.262, 6.065, 17.58], [4.953, 9.55, 20.11], [0.664, 0.84, 23.607], [2.997, 0.68, 17.206], [2.616, 1.012, 19.12], [9.449, 3.021, 14.992], [9.504, 9.649, 17.984], [1.703, 2.587, 22.758], [0.662, 7.834, 23.606], [9.767, 10.369, 14.536], [1.205, 3.733, 14.463], [8.928, 4.812, 17.071], [6.757, 9.598, 16.412], [4.965, 2.625, 20.078], [8.668, 7.467, 16.709], [2.397, 8.057, 12.85], [7.254, 5.999, 16.996], [6.867, 0.78, 11.655], [7.141, 5.706, 14.886], [3.051, 9.449, 16.176], [9.882, 0.496, 11.161], [5.677, 4.721, 17.761], [2.857, 5.44, 12.11], [6.626, 9.74, 13.652], [10.43, 1.365, 15.651], [5.556, 7.399, 13.467], [4.976, 0.656, 17.823], [2.711, 4.356, 10.078], [8.548, 1.072, 16.551], [5.375, 2.422, 12.003], [9.842, 4.077, 16.084], [3.592, 8.371, 12.025], [8.732, 4.944, 13.77], [7.867, 8.883, 14.082], [10.327, 5.352, 14.948], [8.826, 7.886, 18.89], [3.008, 6.101, 15.02], [1.484, 1.684, 14.377]]}, "run_times": ["melt and quench of 2 cells with the learned potential PET-MAD, 64 runs (168 atoms): 2,767 to 6,503 s each on 4 vCPUs (AMD EPYC, Intel Xeon).", "r²SCAN relaxation, 128 runs (168 atoms): 121 to 727 s each on 16 vCPUs (AMD EPYC, Intel Xeon).", "HSE06 single point, 4 runs (168 atoms): 395 to 955 s each on 16 vCPUs (AMD EPYC, Intel Xeon)."]}